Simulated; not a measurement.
{"formula": "W3Rh5", "space_group": "Amm2", "property": "relaxed structure and formation energy", "method": {"name": "r²SCAN", "program": "our DFT code", "known_error": "On alloys and other crystals with few anions or none in our tests, it missed measured formation enthalpies by 0.05 eV per atom and volumes by 1.5% on average. Its competing phases and elements may have used any of our builds. Put on one zero, their energies agreed within 0.13 meV per atom in nine of ten, but about one magnetic run in fifty ended in another state."}, "notes": ["A learned potential took the relaxation's first steps, and DFT finished it. No distortion of lower symmetry was looked for, except any that an order of spins or orbitals brings, so the crystal may be unstable against one.", "The values with spin–orbit coupling rest on a further run, with no atom moved. All the others leave it out. In our tests on six compounds, our DFT code and VASP differed by 0.01 eV per atom on average in the coupling's effect on the formation energy.", "The hull is built from a list of measured and predicted phases of these elements, in the same method. Most of those were relaxed by a learned potential and then loosely by DFT, which in a few left the potential's cell as it was.", "In our tests the cohesive energies of 22 transition metals missed by 0.4 eV per atom on average, and a compound carries its elements' errors in proportion.", "The states at the Fermi level are averaged over about 0.1 eV.", "A label such as W1 counts that element's sites, in the structure's order.", "The formation energy is relative to bcc W and fcc Rh.", "Our list of phases has no other structure of this formula, so none was compared."], "values": {"formation_energy_eV_per_atom": -0.192, "energy_above_hull_meV_per_atom": 55, "cohesive_energy_eV_per_atom": 6.58, "band_gap_eV": 0.0, "states_at_fermi_level_per_eV_per_atom": 0.8, "unenhanced_sommerfeld_coefficient_mJ_per_K2_per_mol_of_atoms": 1.88, "density_g_per_cm3": 15.42, "volume_Å3_per_atom": 14.35, "magnetic_order": "none", "formation_energy_with_spin_orbit_eV_per_atom": -0.182, "band_gap_with_spin_orbit_eV": 0.0, "states_at_fermi_level_with_spin_orbit_per_eV_per_atom": 0.78, "dimensions_of_bonding": 3, "is_polar": true, "nearest_neighbours_Å": {"W–Rh": 2.69}, "neighbours": {"W1": "10 Rh at 2.69 to 2.81 Å and 2 W at 2.73 Å [anticuboctahedron]", "W2": "8 Rh (4 at 2.70, 2 at 2.75 and 2 at 2.76 Å) and 4 W (2 at 2.73 and 2 at 2.75 Å) [anticuboctahedron]", "W3": "10 Rh at 2.69 to 2.79 Å and 2 W at 2.75 Å [anticuboctahedron]", "Rh1": "4 W (2 at 2.69 and 2 at 2.73 Å) and 8 Rh (4 at 2.69, 2 at 2.75 and 2 at 2.76 Å) [anticuboctahedron]", "Rh2": "6 W at 2.69 to 2.81 Å and 6 Rh at 2.69 to 2.75 Å [anticuboctahedron]", "Rh3": "6 W at 2.70 to 2.79 Å and 6 Rh at 2.71 to 2.76 Å [anticuboctahedron]"}, "lowest_mixture_of_other_formulas": [{"formula": "WRh2", "space_group": "Pnma", "share_of_atoms": 0.938, "formation_energy_eV_per_atom": -0.264, "structure_is_from": "Alexandria"}, {"formula": "W", "share_of_atoms": 0.062}], "energy_above_that_mixture_meV_per_atom": 55}, "structure": {"cell": {"a": 4.389, "b": 5.467, "c": 9.567}, "sites": [["W", "2a", 0, 0, 0], ["W", "2a", 0, 0, 0.493], ["W", "2b", 0.5, 0, 0.6669], ["Rh", "2b", 0.5, 0, 0.1632], ["Rh", "4d", 0, 0.2488, 0.2436], ["Rh", "4e", 0.5, 0.2479, 0.9132]], "relaxed_in": "r²SCAN", "before_relaxation": {"source": "a calculated one, made by putting other elements into a structure from the Materials Project or the Crystallography Open Database and relaxing it with the learned potential PET-OMat", "space_group": "Amm2", "cell": {"a": 4.405, "b": 5.516, "c": 9.664}, "sites": [["W", "2a", 0, 0, 0], ["W", "2a", 0, 0, 0.4931], ["W", "2b", 0.5, 0, 0.6682], ["Rh", "2b", 0.5, 0, 0.1623], ["Rh", "4d", 0, 0.2493, 0.2429], ["Rh", "4e", 0.5, 0.2488, 0.9138]]}}, "notes_on_the_results": {"notes": ["No lower state came from starting with parallel or opposed spins."]}, "run_times": {"relaxation_and_ground_state": ["The learned potential PET-MAD, first guess at the structure, which DFT may not use (8 atoms): 13 s on 4 vCPUs (AMD EPYC).", "Our DFT code, r²SCAN single point, 17 runs (8 atoms): from 13 s (320 k-points, light settings) to 38 s (300 k-points, spin-polarised, light settings) on 4 vCPUs (AMD EPYC), summing to 6.7 min.", "Our DFT code, r²SCAN single point, 4 runs (16 atoms, spin-polarised, light settings): from 16 s (150 k-points) to 24 s (168 k-points) on 16 vCPUs (AMD EPYC), summing to 80 s.", "Our DFT code, r²SCAN relaxation, 2 runs (8 atoms): 10 s (336 k-points, 5 steps) and 15 s (768 k-points, 4 steps) on 16 vCPUs (AMD EPYC).", "Our DFT code, r²SCAN single point with band energies (8 atoms, 441 k-points, bands at 311 k-points): 15 s on 16 vCPUs (AMD EPYC).", "Our DFT code, r²SCAN single point with density of states (8 atoms, 189 k-points, 1,512-point k-mesh for the density of states): 12 s on 16 vCPUs (AMD EPYC).", "Our DFT code, r²SCAN+SOC single point with density of states (8 atoms, 189 k-points, 1,512-point k-mesh for the density of states): 35 s on 16 vCPUs (AMD EPYC).", "Together these used 72 vCPU-minutes."]}}